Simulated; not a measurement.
{"step": "Ru(hfac)2(CO)2* → Ru(CF3C(O)CC(CF3)O)(hfac)(CO)2* + H*", "covered_by": "Zn*, 25 in the cell, or 15.7 a nm²", "abbreviations": {"hfac": "hexafluoroacetylacetonate, C5HO2F6"}, "face": "Ru(0001)", "about": "Part of a network of reactions for the thermal atomic layer deposition of Ru on itself. The slab was cut from the crystal at rev-vdW-DF2's lattice (a = 2.711, c = 4.276 Å), and is 6.4 Å thick, with its lowest 50% of atoms held. In rev-vdW-DF2's tests of this slab with Cl, CO and an adatom, a finer k-mesh than the energies' moved an energy of adsorption by up to 0.01 eV (0.5%), a wider cell (where the site was the same) by 0.01 eV (0.6%), and more held layers by 0.07 eV (3.3%), where the percentages are of those energies' mean size.", "method": "Plane-wave PAW DFT in our DFT code. rev-vdW-DF2 made the structures and vibrations, from starts that learned potentials proposed, and r²SCAN+rVV10, optB88-vdW and RPBE are single points on those structures. optB88-vdW is close kin to rev-vdW-DF2, so their agreement shows little. RPBE has no dispersion, so it binds large fragments too weakly, to the slab and to each other. A star marks what is adsorbed. Energies are electronic, with no zero-point energy unless they say so. PET-MAD ran with D3 dispersion. The slab is Ru100, with its lowest 50 atoms held, in a cell of 1.59 nm² by 30 Å, with a dipole correction. Its k-mesh is 2×2 shifted for structures and 3×3 shifted for energies, which are extrapolated from a Gaussian smearing of 0.2 eV. Each energy had a search for lower electronic states. rev-vdW-DF2's also tested for a magnet, and the other methods have spin only where it found one. In a bond or a structure the slab's atoms are marked (s) and the layer's (l), and z is from the slab's highest atom under the layer alone. Atoms count as bonded within 1.22 times the sum of their covalent radii plus 0.1 Å, and hollows of different stacking aren't told apart. Wavenumbers are with the slab held still, so by the reduced mass the stretch of a bond to one of its atoms is too low, by up to about half where that atom is much the lighter. The layer is held still too, so the stretch of a heavy atom's bond to one of its light atoms can be several times too low. The layer serves as the surface. Its atoms stay near their places in the lowest arrangement found in which all touch the slab, and none of the slab's moves by over about 1.8 Å. Each energy is taken against that layer alone. Whatever the equation names is added to the whole layer. Whether such a layer would form, or last at a process's temperature, isn't tested here. Each reactant and product is at its lowest found, in a cell of its own with the whole layer. But Ru(hfac)2(CO)2* was sought by landing the free molecule, so a lower form may lie behind a barrier. A path may pass through such a form, and the values still count from the given one.", "the_layer_alone_in_rev-vdW-DF2": {"copies_by_their_bonds": {"Zn to 3 Ru": 25}, "contacts_of_bonding_length_between_copies": {"Zn–Zn": 75}}, "search": "The learned potential PET-MAD began 18 scans and 40 guesses with the bonds half made, and refined the lowest. DFT tried 2 of its lowest paths, and a lower one may exist. Moves between sites are taken to be faster than the step.", "known_errors": ["Against 15 barriers of small molecules on Ru, Rh, Ir and NiAl, derived from measurements (three are those of functionals that match molecular beams, one of them RPBE), the mean absolute error was 0.41 eV (46% of the mean size) in rev-vdW-DF2, 0.50 (55%) in r²SCAN+rVV10, 0.35 (39%) in optB88-vdW and 0.16 (18%) in RPBE. On average rev-vdW-DF2 put the 7 from the gas 0.56 eV (77%) too low, the 5 splittings on the surface 0.29 eV (31%) too low and the 3 recombinations 0.28 eV (22%) too high. In rev-vdW-DF2, 29 differences between them of over 0.2 eV (0.87 on average) were 58% off, and 86% had the right sign. So rev-vdW-DF2 missed our pass mark (0.2 eV and 25%, with differences under 50% off and 85% right in sign). RPBE met it. Trends between faces are barely tested. No measured case had a halogen, a precursor or a large ligand, or was on Mo or a silicide.", "In all 26 whole reactions that were checked against tabulated enthalpies (of metal halides, carbonyls and RuO₄), all four methods put the way from the gaseous precursor to the film too far uphill, by a mean 1.6 to 1.9 eV a molecule (47% to 57% of the mean size). Their spread doesn't show this error, and how it's shared among the steps is unknown.", "That check is of clean faces. Among spectators only two values were checked, water's binding among O on Ru and CO's barrier to burning among O on Rh (with 0.44 of a layer, against the measured 0.5), and the mean absolute error was 0.18 eV (20% of the mean size) in rev-vdW-DF2, 0.33 (37%) in r²SCAN+rVV10, 0.18 (21%) in optB88-vdW and 0.27 (30%) in RPBE. These are too few for a pass.", "A lower arrangement may exist. A fragment that is no step's reactant has seldom had such a start.", "Of 161 random states and tops on covered faces, a search twice as long from another seed found one lower by over 0.1 eV for 29 (18%), by 1.12 eV at most, and only a higher one for 25. It found one for 1 of the 2 that had none.", "In 14 random cases with no spin in the narrower cells, VASP's r²SCAN+rVV10 gave the saddles' heights over their two ends within 0.008 eV of this program's on average (1.0% of their mean size), and 0.04 eV at worst."], "outcome": "The top is a saddle that was converged on DFT's forces, with a negative curvature along its mode. DFT relaxations from its two sides gave the structures before and after it. Those could stop at 0.05 eV/Å, so either may be a shelf and no true minimum.", "top_above_the_reactants_eV": {"covered": {"rev-vdW-DF2": 2.57, "r²SCAN+rVV10": 2.24, "optB88-vdW": 2.41, "RPBE": 4.57, "range": "2.33 eV, 79% of their mean size (0.33 eV without RPBE)"}, "clean": {"rev-vdW-DF2": 1.19, "r²SCAN+rVV10": 1.27, "optB88-vdW": 1.27, "RPBE": 1.25}}, "top_above_the_free_molecule_eV": {"covered": {"rev-vdW-DF2": 2.12, "r²SCAN+rVV10": 1.6, "optB88-vdW": 1.75, "RPBE": 4.83, "range": "3.23 eV, 125% of their mean size (0.52 eV without RPBE)", "signs": "agree"}, "clean": {"rev-vdW-DF2": -2.16, "r²SCAN+rVV10": -3.19, "optB88-vdW": -2.21, "RPBE": 2.28}}, "rise_of_the_top_from_the_clean_face_eV": {"rev-vdW-DF2": 4.28, "r²SCAN+rVV10": 4.79, "optB88-vdW": 3.96, "RPBE": 2.54, "range": "2.25 eV, 58% of their mean size (0.83 eV without RPBE)", "signs": "agree"}, "rates": {"about": "By transition-state theory, at kT/h over the highest in free energy of the top and the two sides, with no tunnelling, diffusion or count of equivalent paths. Where two fragments meet, a constant is per site, and is to be multiplied by both coverages. The adsorbate's atoms vibrate harmonically on a rigid slab, with imaginary modes and those under 50 cm⁻¹ raised to that, which understates the entropy of what is loosely bound. They leave out the layer's own vibrations and the entropy of its arrangements. The products apart have no energy here, so no rise to them is counted.", "°C": [200, 300, 400], "forward": {"rev-vdW-DF2_zero_point_change_to_the_top_eV": -0.3, "rev-vdW-DF2_prefactor_over_the_top_at_300_°C_per_s": "1.1e+12", "log10_rate_constant_per_s": {"rev-vdW-DF2": [-12.3, -8.0, -4.9], "r²SCAN+rVV10": [-8.8, -5.1, -2.4], "optB88-vdW": [-10.6, -6.5, -3.7], "RPBE": [-33.6, -25.5, -19.8], "range": [24.8, 20.4, 17.4], "range_without_RPBE": [3.5, 2.9, 2.5]}}, "from_the_gas": {"about": "Of an ideal gas that is trapped at every collision, and then either leaves or takes this step, on 15 sites a nm².", "collisions_per_site_and_s_at_10_Pa": [3400.0, 3100.0, 2800.0], "log10_chance_per_collision": {"rev-vdW-DF2": [-26.7, -23.0, -20.3], "r²SCAN+rVV10": [-21.1, -18.4, -16.4], "optB88-vdW": [-22.7, -19.7, -17.5], "RPBE": [-55.5, -46.8, -40.6], "range": [34.4, 28.4, 24.2], "range_without_RPBE": [5.6, 4.6, 3.9]}}}, "in_rev-vdW-DF2": {"apart": {"Ru(hfac)2(CO)2*": "no bond to the slab"}, "along_the_path": {"before": {"eV_against_the_top_on_the_structures_mesh": -1.9, "parting_C8–H9_Å": 1.1, "bonded": "O to 1 Zn; C to 1 Zn (×2)"}, "top": {"eV_against_the_top_on_the_structures_mesh": 0.0, "parting_C8–H9_Å": 2.14, "bonded": "O to 1 Zn; C to 1 Zn (×2); H to 1 Zn"}, "after": {"eV_against_the_top_on_the_structures_mesh": -0.77, "parting_C8–H9_Å": 3.39, "bonded": "O to 1 Zn; C to 1 Zn; C to 2 Zn; H to 2 Zn"}}, "at_the_top": {"bonds_to_the_slab_Å": {"O6–Zn(l)": [2.08], "C7–Zn(l)": [2.08], "C8–Zn(l)": [2.04], "H9–Zn(l)": [1.6]}, "own_bonds_Å": {"Ru1–C2": 1.87, "C2–O3": 1.15, "Ru1–C4": 1.85, "C4–O5": 1.16, "Ru1–O6": 2.15, "O6–C7": 1.45, "C7–C8": 1.49, "C8–C10": 1.39, "Ru1–O11": 2.09, "C10–O11": 1.3, "C10–C12": 1.53, "C12–F13": 1.34, "C12–F14": 1.37, "C12–F15": 1.36, "C7–C16": 1.54, "C16–F17": 1.36, "C16–F18": 1.35, "C16–F19": 1.39, "Ru1–O20": 2.1, "O20–C21": 1.26, "C21–C22": 1.4, "C22–C24": 1.39, "Ru1–O25": 2.08, "C24–O25": 1.27, "C24–C26": 1.54, "C26–F27": 1.35, "C26–F28": 1.36, "C26–F29": 1.35, "C21–C30": 1.55, "C30–F31": 1.34, "C30–F32": 1.35, "C30–F33": 1.36}, "bader_charge_e": -1.6, "bader_charges_e": {"Ru1": 1.34, "C2": 1.0, "O3": -1.08, "C4": 0.94, "O5": -1.13, "O6": -1.03, "C7": 0.25, "C8": -0.28, "C10": 0.71, "O11": -1.03, "C12": 1.71, "F13": -0.62, "F14": -0.63, "F15": -0.65, "C16": 1.67, "F17": -0.65, "F18": -0.62, "F19": -0.65, "O20": -1.07, "C21": 0.84, "C22": -0.02, "C24": 0.79, "O25": -1.07, "C26": 1.75, "F27": -0.65, "F28": -0.64, "F29": -0.61, "C30": 1.77, "F31": -0.62, "F32": -0.62, "F33": -0.62}, "work_function_eV": {"the_layer_alone": 4.74, "with_it": 5.33}, "wavenumbers_cm-1": "586i 11 18 25 33 36 38 42 49 52 59 63 71 75 77 83 84 99 102 110 121 136 146 171 175 192 196 215 220 234 236 255 256 273 294 303 318 343 369 395 402 410 428 458 462 481 487 492 494 496 500 509 510 519 534 558 561 571 578 590 618 624 664 669 688 691 718 725 743 750 793 797 845 900 931 978 997 1019 1062 1073 1077 1085 1104 1119 1124 1133 1156 1173 1209 1281 1285 1405 1472 1526 1531 1592 1952 2040 3126", "structure_Å": "Ru1 0.00 0.00 5.95; C2 0.79 0.26 7.63; O3 1.27 0.42 8.67; C4 1.18 1.30 5.36; O5 1.95 2.15 5.15; O6 -1.10 -0.44 4.17; C7 -2.41 0.19 4.07; C8 -2.27 1.68 4.13; H9 -4.25 2.40 3.77; C10 -1.85 2.23 5.34; O11 -1.32 1.58 6.33; C12 -1.90 3.73 5.62; F13 -2.17 3.99 6.91; F14 -0.70 4.32 5.33; F15 -2.84 4.39 4.88; C16 -3.45 -0.40 5.03; F17 -3.40 -1.77 5.01; F18 -3.43 -0.01 6.31; F19 -4.73 -0.07 4.61; O20 -1.29 -1.43 6.79; C21 -1.01 -2.65 6.95; C22 0.20 -3.31 6.67; H23 0.30 -4.35 6.96; C24 1.28 -2.69 6.03; O25 1.37 -1.52 5.55; C26 2.57 -3.53 5.95; F27 3.53 -2.91 5.23; F28 2.35 -4.75 5.41; F29 3.06 -3.72 7.20; C30 -2.16 -3.52 7.51; F31 -3.13 -2.77 8.06; F32 -1.70 -4.38 8.45; F33 -2.70 -4.25 6.51; Zn(l) -0.29 -0.17 2.27; Zn(l) -3.12 -0.21 2.16; Zn(l) -1.72 2.34 2.28; Zn(l) -4.56 2.29 2.20"}}, "notes": ["Ru(hfac)2(CO)2* is bound differently on the clean face (O to 1 Ru (×3); C to 1 Ru (×5)), so the two faces' values are of unlike states.", "Ru(hfac)2(CO)2* is taken as it lands from the gas, with no full bond from its Ru to the slab. A form with one may be much lower, and may be the one in which it lands on another face.", "In RPBE the reactant lies above the free molecule at this structure, so barriers and rates from that state mean little there."], "run_times": ["a search for a fragment's layers with the learned potential PET-MAD (129 atoms): 1,921 s on 16 vCPUs (Intel Xeon).", "anneals by molecular dynamics, and relaxations with a learned potential, and not DFT (125 atoms): 133 s on one shared H100.", "relaxations with a learned potential, and not DFT (125 atoms): 1 s on one shared H100.", "rev-vdW-DF2 relaxation of a slab in our DFT code, 2 runs (125 atoms): 103 to 199 s each on 16 vCPUs (AMD EPYC, Intel Xeon).", "rev-vdW-DF2 single point on a slab in our DFT code, with a search for lower electronic states, 2 runs (125 atoms): 157 to 946 s each on 16 vCPUs (AMD EPYC, Intel Xeon).", "a search for a fragment's poses with the learned potential PET-MAD (158 atoms): 1,440 s on 16 vCPUs (Intel Xeon).", "a search for a step's saddles with the learned potential PET-MAD (158 atoms): 2,373 s on 16 vCPUs (AMD EPYC).", "rev-vdW-DF2 search for a saddle and its ends in our DFT code, with the learned potential PET-MAD choosing the steps (158 atoms): 4,723 s on 16 vCPUs (Intel Xeon).", "a run of our DFT code that needed more memory, 2 runs (125 to 158 atoms): 222 to 373 s each on 16 vCPUs (AMD EPYC, Intel Xeon).", "rev-vdW-DF2 single point on a slab in our DFT code, with a search for lower electronic states, 2 runs (125 to 158 atoms): 466 to 738 s each on 32 vCPUs (AMD EPYC).", "r²SCAN+rVV10 single point on a slab in our DFT code, with a search for lower electronic states, 2 runs (125 to 158 atoms): 500 to 1,258 s each on 16 vCPUs (AMD EPYC, Intel Xeon).", "optB88-vdW single point on a slab in our DFT code, with a search for lower electronic states, 2 runs (125 to 158 atoms): 170 to 488 s each on 16 vCPUs (Intel Xeon).", "RPBE single point on a slab in our DFT code, with a search for lower electronic states, 2 runs (125 to 158 atoms): 166 to 326 s each on 16 vCPUs (Intel Xeon).", "rev-vdW-DF2 force constants of an adsorbate by finite differences in our DFT code, 6 runs (158 atoms): 1,603 to 3,443 s each on 16 vCPUs (AMD EPYC, Intel Xeon)."]}